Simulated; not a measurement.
{"step": "Ti(CH3CH(CH3)O)(CH3C(CH3)O)* → Ti(CH3CH(CH3)O)* + CH3C(CH3)O*", "face": "TiN(100)", "about": "Part of a network of reactions for the thermal atomic layer deposition of TiN on itself. The slab was cut from the crystal at rev-vdW-DF2's lattice (a = 4.230 Å), and is 6.4 Å thick, with its lowest 50% of atoms held and N and Ti outermost. In rev-vdW-DF2 it had the lowest surface energy of 6 endings with the film's own formula, of 6 low-index faces that aren't polar, each in its smallest cell. In rev-vdW-DF2's tests of this slab with Cl, CO and an adatom, a finer k-mesh than the energies' moved an energy of adsorption by up to 0.03 eV (1.4%), a wider cell (where the site was the same) by 0.010 eV (0.5%), and more held layers by 0.12 eV (6.2%), where the percentages are of those energies' mean size. Its low work function can bring the program's warning of density in the vacuum, but 7.5 Å more vacuum moved the energies of NH₃, NH₂ and Br by under 0.001 eV (0.1% of their binding). Vibrations are taken on a rigid slab, so by the reduced mass the stretch of a bond to one of its N, other than H's, can be a quarter or more too low.", "method": "Plane-wave PAW DFT in our DFT code. rev-vdW-DF2 made the structures and vibrations, from starts that learned potentials proposed, and r²SCAN+rVV10, optB88-vdW and RPBE are single points on those structures. optB88-vdW is close kin to rev-vdW-DF2, so their agreement shows little, and RPBE has no dispersion, so it binds large fragments too weakly. A star marks what is adsorbed. Each fragment is alone in its cell on a clean face, where a film that grows is crowded and rough. Energies are electronic, with no zero-point energy unless they say so. The slab is Ti48N48, with its lowest 48 atoms held, in a cell of 1.07 nm² by 25 Å, with a dipole correction. Its k-mesh is 2×2 shifted for structures and 3×3 for energies, which are extrapolated from a Gaussian smearing of 0.2 eV. Each energy had a search for lower electronic states. rev-vdW-DF2's also tested for a magnet, and the other methods have spin only where it found one. Wavenumbers are with the slab held still, so by the reduced mass the stretch of a bond to one of its atoms is too low, by up to about half where that atom is much the lighter. Reactants and products are each at their lowest found, and apart, from runs that aren't among those timed here. Atoms count as bonded within 1.22 times the sum of their covalent radii plus 0.1 Å, and hollows of different stacking aren't told apart.", "search": "The learned potential PET-MAD began 18 scans and 40 guesses with the bonds half made, and refined the lowest, which it also tried at 24 other places. Another learned potential climbed from 32 copies of the lowest tops. DFT tried 4 of the lowest paths, and a lower one may exist. Moves between sites and conformers are taken to be faster than the step. One calculator jumped between all these structures, which is the likely cause of any warning on its trajectory's energy.", "known_errors": ["Against 15 barriers of small molecules on Ru, Rh, Ir and NiAl, derived from measurements (three are those of functionals that match molecular beams, one of them RPBE), the mean absolute error was 0.41 eV (46% of the mean size) in rev-vdW-DF2, 0.50 (55%) in r²SCAN+rVV10, 0.35 (39%) in optB88-vdW and 0.16 (18%) in RPBE. On average rev-vdW-DF2 put the 7 from the gas 0.56 eV (77%) too low, the 5 splittings on the surface 0.29 eV (31%) too low and the 3 recombinations 0.28 eV (22%) too high. In rev-vdW-DF2, 29 differences between them of over 0.2 eV (0.87 on average) were 58% off, and 86% had the right sign. So rev-vdW-DF2 missed our pass mark (0.2 eV and 25%, with differences under 50% off and 85% right in sign). RPBE met it. Trends between faces are barely tested. No measured case had a halogen, a precursor or a large ligand, or was on Mo or a silicide.", "In all 26 whole reactions that were checked against tabulated enthalpies (of metal halides, carbonyls and RuO₄), all four methods put the way from the gaseous precursor to the film too far uphill, by a mean 1.6 to 1.9 eV a molecule (47% to 57% of the mean size). Their spread doesn't show this error, and how it's shared among the steps is unknown.", "A random 162 steps were searched again on PET-MAD alone, about three times as hard and from another seed. In rev-vdW-DF2 its top was over 0.1 eV lower (about 14% of a typical barrier) in 24, and that much higher in 11. Only 10 of the lower ones were converged saddles that lead to the products, and those were at most 0.5 eV lower.", "As a test of the program alone, VASP made r²SCAN+rVV10 single points on the same structures for 1099 steps of smaller fragments without spin. Its barriers differed from our DFT code's by a mean 0.004 eV (0.6% of their mean size), and by at most 0.03."], "outcome": "The top is a saddle that was converged on DFT's forces, with a negative curvature along its mode. DFT relaxations from its two sides gave the structures before and after it. Those could stop at 0.05 eV/Å, so either may be a shelf and no true minimum.", "top_above_the_reactants_eV": {"rev-vdW-DF2": 2.58, "r²SCAN+rVV10": 2.74, "optB88-vdW": 2.6, "RPBE": 1.81, "range": "0.93 eV, 38% of their mean size (0.16 eV without RPBE)"}, "reaction_energy_eV": {"rev-vdW-DF2": 2.06, "r²SCAN+rVV10": 1.93, "optB88-vdW": 2.03, "RPBE": 1.75, "range": "0.31 eV, 16% of their mean size (0.13 eV without RPBE)", "signs": "agree"}, "rates": {"about": "By transition-state theory, at kT/h over the highest in free energy of the top and the two sides, with no tunnelling, diffusion or count of equivalent paths. Where two fragments meet, a constant is per site, and is to be multiplied by both coverages. The adsorbate's atoms vibrate harmonically on a rigid slab, with imaginary modes and those under 50 cm⁻¹ raised to that, which understates the entropy of what is loosely bound.", "°C": [200, 300, 400], "forward": {"rev-vdW-DF2_zero_point_change_to_the_top_eV": -0.03, "rev-vdW-DF2_prefactor_over_the_top_at_300_°C_per_s": "1.2e+15", "log10_rate_constant_per_s": {"rev-vdW-DF2": [-12.2, -7.3, -3.9], "r²SCAN+rVV10": [-13.9, -8.7, -5.1], "optB88-vdW": [-12.4, -7.5, -4.0], "RPBE": [-4.9, -1.6, 0.7], "range": [9.0, 7.1, 5.8], "range_without_RPBE": [1.7, 1.4, 1.2]}}, "backward": {"rev-vdW-DF2_zero_point_change_to_the_top_eV": 0.0, "rev-vdW-DF2_prefactor_over_the_top_at_300_°C_per_s": "4.4e+14", "log10_rate_constant_per_s": {"rev-vdW-DF2": [9.0, 10.1, 10.8], "r²SCAN+rVV10": [5.9, 7.5, 8.7], "optB88-vdW": [8.5, 9.7, 10.5], "RPBE": [13.0, 13.1, 13.1], "range": [7.1, 5.6, 4.4], "range_without_RPBE": [3.1, 2.6, 2.1]}}}, "in_rev-vdW-DF2": {"apart": {"Ti(CH3CH(CH3)O)(CH3C(CH3)O)*": "Ti to 1 N and 4 Ti; O to 1 Ti; C to 1 Ti", "Ti(CH3CH(CH3)O)*": "Ti to 1 N and 4 Ti; O to 1 Ti", "CH3C(CH3)O*": "C to 1 Ti; O to 1 Ti"}, "along_the_path": {"before": {"eV_against_the_top_on_the_structures_mesh": -1.43, "parting_Ti1–O22_Å": 1.88, "bonded": "Ti to 1 N and 4 Ti; O to 1 Ti"}, "top": {"eV_against_the_top_on_the_structures_mesh": 0.0, "parting_Ti1–O22_Å": 3.57, "bonded": "Ti to 1 N and 4 Ti"}, "after": {"eV_against_the_top_on_the_structures_mesh": -0.41, "parting_Ti1–O22_Å": 4.91, "bonded": "Ti to 1 N and 4 Ti; O to 1 Ti"}}, "at_the_top": {"bonds_to_the_slab_Å": {"Ti1–N(s)": [1.94], "Ti1–Ti(s)": [2.86, 2.93, 3.03, 3.12]}, "own_bonds_Å": {"C2–C6": 1.53, "C6–C8": 1.53, "Ti1–O12": 1.84, "C6–O12": 1.41, "C13–C17": 1.5, "C17–C18": 1.5, "C17–O22": 1.24}, "bader_charge_e": 0.22, "bader_charges_e": {"Ti1": 1.01, "C2": 0.02, "C6": 0.56, "C8": 0.02, "O12": -1.18, "C13": -0.02, "C17": 0.9, "C18": -0.01, "O22": -1.17}, "work_function_eV": {"clean": 3.17, "with_it": 2.96}, "d_band_centre_of_the_bonded_atoms_when_clean_eV": 0.79, "moment_of_the_cell_μB": 1.33, "largest_move_of_a_slab_atom_Å": 0.13, "wavenumbers_cm-1": "52i 45 52 55 65 68 73 84 91 98 112 128 153 168 174 229 239 272 352 384 440 449 474 534 542 786 832 848 894 895 910 987 1035 1053 1112 1127 1146 1221 1309 1312 1327 1334 1336 1350 1392 1404 1408 1421 1426 1429 1434 1450 1585 2860 2893 2910 2921 2926 2965 2984 2987 2995 3012 3015 3020 3045", "structure_Å": "Ti1 0.00 0.00 1.93; C2 -0.09 -3.28 3.87; H3 -1.17 -3.10 4.01; H4 0.08 -3.53 2.80; H5 0.21 -4.15 4.48; C6 0.72 -2.04 4.24; H7 0.53 -1.81 5.31; C8 2.21 -2.26 4.05; H9 2.58 -3.10 4.65; H10 2.42 -2.47 2.98; H11 2.77 -1.36 4.33; O12 0.29 -0.93 3.49; C13 -3.83 -1.55 3.29; H14 -3.71 -1.67 4.38; H15 -2.90 -1.83 2.79; H16 -4.65 -2.24 2.99; C17 -4.21 -0.14 2.95; C18 -5.50 0.40 3.52; H19 -5.52 1.49 3.45; H20 -6.34 0.01 2.92; H21 -5.66 0.07 4.56; O22 -3.52 0.55 2.19; Ti(s) -0.53 2.31 -0.11; Ti(s) 2.04 0.59 -0.09; Ti(s) -2.27 -0.24 -0.06; Ti(s) 0.32 -1.99 -0.10; N(s) -0.11 0.16 0.00"}}, "run_times": ["a search for a fragment's poses with the learned potential PET-MAD (118 atoms): 799 s on 16 vCPUs (AMD EPYC).", "a search for a step's saddles with the learned potential PET-MAD (118 atoms): 1,757 s on 16 vCPUs (Intel Xeon).", "rev-vdW-DF2 search for a saddle and its ends in our DFT code, with the learned potential PET-MAD choosing the steps, 2 runs (118 atoms): 1,963 to 2,556 s each on 16 vCPUs (Intel Xeon).", "rev-vdW-DF2 relaxation of a slab in our DFT code (96 atoms): 72 s on 16 vCPUs (Intel Xeon).", "rev-vdW-DF2 single point on a slab in our DFT code, with a search for lower electronic states, 2 runs (96 atoms): 53 to 339 s each on 16 vCPUs (AMD EPYC, Intel Xeon).", "r²SCAN+rVV10 single point on a slab in our DFT code, with a search for lower electronic states (96 atoms): 141 s on 16 vCPUs (AMD EPYC).", "optB88-vdW single point on a slab in our DFT code, with a search for lower electronic states (96 atoms): 53 s on 16 vCPUs (AMD EPYC).", "RPBE single point on a slab in our DFT code, with a search for lower electronic states (96 atoms): 125 s on 16 vCPUs (Intel Xeon).", "searches for saddles and their ends with a learned potential, and not DFT (118 atoms): 37 s on one shared H100.", "rev-vdW-DF2 single point on a slab in our DFT code, with a search for lower electronic states (118 atoms): 391 s on 32 vCPUs (Intel Xeon).", "r²SCAN+rVV10 single point on a slab in our DFT code, with a search for lower electronic states (118 atoms): 714 s on 32 vCPUs (AMD EPYC).", "optB88-vdW single point on a slab in our DFT code, with a search for lower electronic states (118 atoms): 281 s on 32 vCPUs (AMD EPYC).", "RPBE single point on a slab in our DFT code, with a search for lower electronic states (118 atoms): 396 s on 32 vCPUs (Intel Xeon).", "rev-vdW-DF2 force constants of an adsorbate by finite differences in our DFT code, 4 runs (118 atoms): 733 to 1,893 s each on 16 vCPUs (AMD EPYC, Intel Xeon)."]}